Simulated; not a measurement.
{"formula": "Th2N2S", "space_group": "P-3m1", "property": "effective masses", "method": {"name": "r²SCAN without spin–orbit coupling or phonons, as the bare bands' conductivity masses, averaged over each edge's carriers at 300 K", "program": "The DFT code and BoltzTraP2 26.3.1", "known_error": "We have no test on the bands of thorium, whose masses depend strongly on the functional."}, "notes": ["A carrier's mass is the harmonic mean over directions.", "The distance to the next band is the least at one k-point, among the states within 0.1 eV of the edge.", "In reality an actinide's 5f bands are much changed by spin–orbit coupling and by correlation, which are left out, so the figures for any edge that is made of them are only a rough guide.", "The remaining notes are on the crystal's structure and ground state.", "The gap in r²SCAN is typically 20 to 30% too narrow, by our tests."], "caution": "Some of these results are doubtful; see the notes after them.", "structure": {"cell": {"a": 4.017, "c": 6.953}, "sites": [["Th", "2d", "1/3", "2/3", 0.2887], ["N", "2d", "1/3", "2/3", 0.6304], ["S", "1a", 0, 0, 0]], "relaxed_in": "r²SCAN", "starting_structure": "a calculated one from the Materials Project"}, "values": {"electron_mass_mₑ": 0.74, "electron_masses_by_direction_mₑ": {"in the ab plane": 0.66, "along c": 1.0}, "electron_density_of_states_mass_mₑ": 0.72, "effective_density_of_conduction_states_at_300_K_per_cm3": 1.5e+19, "conduction_bottom_at": "Γ", "distance_to_the_next_conduction_band_eV": 1.54, "hole_mass_mₑ": 1.0, "hole_masses_by_direction_mₑ": {"in the ab plane": 0.67, "along c": 38}, "hole_density_of_states_mass_mₑ": 2.7, "effective_density_of_valence_states_at_300_K_per_cm3": 1.1e+20, "valence_top_at": "K", "distance_to_the_next_valence_band_eV": 0.83}, "ground_state": {"method": "r²SCAN", "program": "dft", "energy_above_hull_meV_per_atom": 0, "magnetic_order": "none"}, "notes_on_the_results": {"notes": ["With spin–orbit coupling the valence top is at H, so the holes' masses may differ from these."]}, "run_times": {"this_property": ["r²SCAN single point with band energies, 5 runs (5 atoms, 144 k-points): from 4 s (bands at 72 k-points) to 11 s (bands at 243 k-points) on 4 vCPUs (AMD EPYC), summing to 41 s.", "BoltzTraP2, band interpolation and Boltzmann transport (5 atoms, 2 bands, 469 irreducible k-points): 6 s on 4 vCPUs (Intel Xeon).", "Together these used 3.1 vCPU-minutes."]}}